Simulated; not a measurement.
{"formula": "RbDyS2", "space_group": "R-3m", "property": "point defect", "of": {"defect": "P on S's site"}, "method": {"name": "HSE06 supercell at one k-point, with the atoms held where r²SCAN+rVV10 left them after a search in PBEsol, and corrected for its size", "program": "VASP 6.6.1, with our DFT code for the band gap and the permittivities, and pydefect 0.10.1 for the correction"}, "notes": ["Charges from +3 to −1 were calculated, in a supercell of 48 atoms whose images lie 11.3 Å apart. There, at one mean-value k-point, away from Γ, VASP relaxed 18 defect structures with PBEsol, and then, with r²SCAN+rVV10, the best at each charge that the defect held. A relaxation stops, often at its first step in the second functional, once it is predicted to gain under 4 meV more in the first or 8 meV in the second, and that gain is counted. One that runs out of steps may have up to 50 meV left. The size correction (after Kumagai and Oba) uses a static permittivity of 7.3 to 13.0 by axis.", "Only the nearest neighbours are listed, so longer bonds may be left out.", "The remaining notes are on the crystal's structure and ground state.", "Dy is calculated as trivalent, with its 4f electrons held in the core, so their moment and levels are left out. Its PAW file is pslibrary's, regenerated with an added f projector that was set by agreement with VASP.", "The gap in r²SCAN+rVV10 is usually too narrow, but the 4f levels that are left out, above all Pr's and Tb's, can really lie inside a wide gap, and make the real one narrower still."], "caution": "Some of these results are doubtful; see the notes after them.", "structure": {"cell": {"a": 4.036, "c": 22.828}, "sites": [["Rb", "3a", 0, 0, 0], ["Dy", "3b", 0, 0, 0.5], ["S", "6c", 0, 0, 0.2312]], "relaxed_in": "r²SCAN+rVV10", "starting_structure": "a measured one from the Crystallography Open Database"}, "values": {"host_band_gap_eV": 3.19, "stable_charges": [3, 1, 0, -1], "further_charges_may_be_stable": true, "transition_levels": [{"charges": "+3/+1", "above_valence_band_eV": 0.63, "below_conduction_band_eV": 2.56}, {"charges": "+1/0", "above_valence_band_eV": 1.05, "below_conduction_band_eV": 2.14}, {"charges": "0/-1", "above_valence_band_eV": 1.31, "below_conduction_band_eV": 1.89}]}, "ground_state": {"method": "r²SCAN+rVV10", "program": "our DFT code", "energy_above_hull_meV_per_atom": 0, "magnetic_order_without_4f_moments": "none"}, "notes_on_the_results": {"notes": ["VASP then ran HSE06 on five of the defect's structures and on the perfect cell, with the atoms held. Those are the states that were stable in r²SCAN or might become so, and the hybrid hasn't tested any other charge. The valence-band top is the perfect cell's highest level, moved by r²SCAN's step from its k-point to the true top, and the gap of 3.2 eV is HSE06's by our DFT code. The 4f electrons of Dy are held in the core, so any band edge, level or trapping that they would bring is left out.", "As the Fermi level rises through the gap, the defect's charge goes from +3 to +1, then 0, then −1. (+3/+1) lies 0.63 eV above the valence-band top and 2.56 eV below the conduction-band bottom. It takes more than one electron at once, but there the charge +2 lies 0.01 eV higher, so near that a negative U isn't shown. (+1/0) lies 1.05 eV above the valence-band top and 2.14 eV below the conduction-band bottom. (0/−1) lies 1.31 eV above the valence-band top and 1.89 eV below the conduction-band bottom.", "Counting from the valence-band top, the study from r²SCAN+rVV10's energies, in the same gap, has (+3/+2) at 0.41 eV; (+2/+1) at 0.62 eV; (+1/0) at 0.74 eV; (0/−1) at 1.30 eV.", "At a charge of −1, it has 3 Dy at 2.71 Å and 3 Rb at 3.28 Å, where S had 3 Dy at 2.76 Å and 3 Rb at 3.30 Å. At a charge of 0, with one unpaired electron and 58% of the atoms' spin on one P, it has 3 Dy at 2.79 to 2.82 Å and 3 Rb at 3.33 Å, where S had 3 Dy at 2.76 Å and 3 Rb at 3.30 Å. At a charge of +1, it has 1 S at 2.27 Å, 3 Dy at 2.72 to 2.93 Å and 1 Rb at 3.39 Å, where S had 3 Dy at 2.76 Å and 3 Rb at 3.30 Å (of which 2 Rb are now 3.73 to 3.75 Å away), and lies 0.6 Å off the site, and one S atom has moved 0.8 Å towards the defect's site. At a charge of +3, it has 2 S at 2.18 Å and 3 Dy at 2.59 to 2.94 Å, where S had 3 Dy at 2.76 Å and 3 Rb at 3.30 Å (of which 3 Rb are now 4.25 to 4.69 Å away), and lies 1.4 Å off the site, and one Dy atom has moved 0.8 Å away from the defect's site.", "In r²SCAN another spin lay about as low at a charge of +1. The hybrid wasn't run with that spin, so such a charge may be more stable than it seems here.", "HSE06 often makes so wide a gap too narrow, by a few tenths of an eV or, in the widest, by over 2 eV, so levels may lie further from one edge or both than is given, and one just inside the true gap may be missed."], "on_the_method": {"known_error": "Only two deep acceptors' levels were checked, which were 0.06 and 0.13 eV deeper than measured."}}, "run_times": {"this_property": ["Our DFT code, r²SCAN single point, 2 runs (4 atoms): 5 s (100 k-points) and 6 s (432 k-points) on 4 vCPUs (AMD EPYC).", "Our DFT code, r²SCAN single point with band energies, 3 runs (4 atoms): from 5 s (100 k-points, bands at 8 k-points) to 6 s (196 k-points, bands at 4 k-points) on 4 vCPUs (AMD EPYC), summing to 17 s.", "Our DFT code, HSE06 single point (4 atoms, 100 k-points): 11 s on 16 vCPUs (AMD EPYC).", "Our DFT code, r²SCAN DFPT Γ-point phonons, permittivity and Born charges with their ground state (4 atoms, 100 k-points, 240-point k-mesh for the field's response in a reduced basis, 1,400-point k-mesh for the sum of the electric susceptibility): 2.7 min on 4 vCPUs (AMD EPYC).", "pydefect, finite-size charge corrections, 24 runs: 2 to 4 s each on 4 vCPUs, summing to 58 s.", "Its runs, timed or not, include those on the perfect crystal, and the semilocal search for the defect's structures."]}}